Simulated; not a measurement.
{"formula": "V2MoRu", "space_group": "P4/mmm", "property": "optical response and colour of a metal", "method": {"name": "r²SCAN", "program": "dft", "known_error": "In our tests on 21 metals, its reflectance near 633 nm missed the measured one by 4 percentage points in the median, but by 19 to 28 in copper, TiN and AuAl₂, and in an earlier test by 38 in VN."}, "notes": ["The spectrum is that of independent particles, without local fields or spin–orbit coupling. The free electrons' damping isn't calculated, but taken as 0.1 eV. The transitions between bands are smeared by 0.1 eV, and their lifetimes, which would smooth peaks and dips, are left out.", "A reflectance is a flat surface's at normal incidence, and the colour is that of its mirror reflection in daylight. They and ε are means over polarisations. The film is free-standing and has that mean ε, and the sunlight is AM1.5G. The sphere is far smaller than the wavelength, and a value for a range is a mean over photon energy. The dip is the lowest clear local minimum from 390 to 750 nm, and its place is only rough.", "The lowest plasmon is taken as the first energy at which ε₁ rises through zero with an ε₂ under 2, or under 5 if that zero is sharp. The strongest peak of energy loss can lie far higher. Over 8 eV ε₁ often grazes zero, so the plasmon can be many eV wide, and another zero could have counted. Its energy hasn't been tested against measurement."], "structure": {"cell": {"a": 4.275, "c": 3.013}, "sites": [["V", "2e", 0, 0.5, 0.5], ["Mo", "1a", 0, 0, 0], ["Ru", "1c", 0.5, 0.5, 0]], "relaxed_in": "r²SCAN", "starting_structure": "a calculated one from the Open Quantum Materials Database"}, "values": {"unscreened_plasma_energy_of_free_electrons_eV": 5.04, "least_unscreened_plasma_energy_over_polarisations_eV": 4.97, "polarisation_of_plasmon_and_onset": "none, as they are those of the mean ε", "lowest_plasmon_eV": 11.12, "interband_onset_eV": null, "reflectance_percent": {"450 nm": 59, "550 nm": 60, "633 nm": 64, "650 nm": 64}, "permittivity_at_633_nm": {"ε1": -2.7, "ε2": 36}, "dip_in_reflectance": {"wavelength_nm": 430, "reflectance_percent": 58}, "interband_ε2": {"0.5 eV": 61, "0.75 eV": 110, "1 eV": 73, "1.25 eV": 47, "1.5 eV": 40, "2 eV": 34, "3 eV": 29, "5 eV": 12}, "plasmonic_quality_−ε1/ε2_at_633_nm": 0.07, "colour_CIELAB": {"L*": 82, "a*": 1, "b*": 1, "C*": 2}, "sunlight_absorbed_by_an_opaque_piece_percent": 34, "daylight_through_a_10_nm_film_percent": 12, "width_of_hyperbolic_range_eV": 0.0, "absorption_of_a_small_sphere_in_water_um2_per_um3": {"400 to 700 nm": 8.2, "700 to 1350 nm": 3.1}, "mean_interband_ε2_from_800_to_2500_nm": 68}, "ground_state": {"method": "r²SCAN", "program": "dft", "energy_above_hull_meV_per_atom": 0, "magnetic_order": "none"}, "notes_on_the_results": {"notes": ["The free electrons' plasma energy is 5.04 eV (5.1 across c and 5.0 along c). The mean ε₁ first rises through zero at 0.56 eV, but with an ε₂ of 71 that is too damped to count as a plasmon. The lowest zero that is sharp, or has little loss, is the plasmon at 11.12 eV.", "Up to 8 eV, the mean ε₂ of the transitions between bands has local peaks of 124 at 0.8 eV and 4.3 at 7.6 eV. It is already over 1 at 0.3 eV, the lowest energy that is looked at, so no onset is given. A clear window, in which it stays under 1 just above the plasmon, is looked for only where the plasmon lies under 5 eV.", "The absorption of a small sphere of it in water has no strong, clear peak between 0.5 and 5 eV, but rises to 32 μm² per μm³ by 5 eV. The sphere's plasmon needs ε₁ near −3.5 and a small ε₂.", "From 2.66 eV to 3.30 eV, ε₁ is negative for one polarisation and positive for another, and that is the widest of several such stretches. But to count as hyperbolic it has to be larger in size than ε₂ in both, and no such range is 0.05 eV wide. Within that stretch it comes nearest at 3.08 eV, where ε is 5.0 + 30i across c and −5.3 + 32i along c."]}, "run_times": {"this_property": ["r²SCAN single point with independent-particle optics (4 atoms, 980 k-points, 490-point k-mesh for the optics, 69 bands, k·p interpolation between the k-points): 37 s on 4 vCPUs (AMD EPYC)."]}}